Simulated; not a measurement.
{"formula": "Y6Rh2Ag", "space_group": "Immm", "property": "plasma frequency and Fermi velocity", "method": {"name": "r²SCAN", "program": "The DFT code and BoltzTraP2 26.3.1", "known_error": "In our tests on 28 metals, its plasma frequencies missed the measured ones by 13% in the median and were mostly too high, most of all in the magnets Fe and FeSn, at 1.7 and 2.6 times the measured."}, "notes": ["BoltzTraP2 interpolated the bands from 591 irreducible k-points. The sums over the Fermi surface are at 300 K, without spin–orbit coupling. The plasma frequency is Drude's, unscreened. All electrons are taken to have one mean free path λ, which isn't calculated. Correlations that make electrons heavier are left out.", "These are the figures of the magnetic order that is given, and can change much with that order."], "caution": "The crystal's structure or ground state is in some doubt; see the notes after the results.", "structure": {"cell": {"a": 9.362, "b": 9.666, "c": 10.236}, "sites": [["Y", "8l", 0, 0.305, 0.2368], ["Y", "8m", 0.1907, 0, 0.1712], ["Y", "8n", 0.283, 0.3217, 0], ["Rh", "4g", 0, 0.1657, 0], ["Rh", "4i", 0, 0, 0.3709], ["Ag", "2b", 0, 0.5, 0.5], ["Ag", "2d", 0.5, 0, 0.5]], "relaxed_in": "r²SCAN", "starting_structure": "a calculated one from the Alexandria database"}, "values": {"plasma_frequency_eV": 1.36, "rms_fermi_velocity_1e5_m_per_s": 1.39, "resistivity_times_mean_free_path_1e-16_ohm_m2": 40.6, "lowest_plasma_frequency_eV": 1.23, "highest_plasma_frequency_eV": 1.5, "resistivity_times_mean_free_path_along_best_axis_1e-16_ohm_m2": 34.6, "resistivity_times_mean_free_path_along_worst_axis_1e-16_ohm_m2": 47.4, "spin_polarisation_of_current_percent": -14}, "ground_state": {"method": "r²SCAN", "program": "dft", "energy_above_hull_meV_per_atom": 29, "magnetic_order": "ferromagnetic", "kind_of_order_is_decided_in_this_method": false}, "notes_on_the_results": {"notes": ["The plasma frequency is 1.50 eV along a, 1.33 along c and 1.23 along b, with a root mean square of 1.36.", "The resistivity times λ is 34.6 × 10⁻¹⁶ Ω m² along a, 41.7 along c and 47.4 along b, with a harmonic mean of 40.6.", "The mean plasma frequency is 0.89 eV for the majority spin and 1.02 eV for the minority spin, which add in squares. In these sums the two spins have 0.44 and 0.51 states per eV and atom, with root-mean-square velocities of 1.34 and 1.42 × 10⁵ m/s. With one relaxation time, the current's spin polarisation is 14%, in favour of the minority spin.", "The remaining notes are on the crystal's structure and ground state.", "The magnetic order is undecided, since the lowest states are too close to rank with confidence. DFT often gives a metal weak moments that the real one lacks, so this one's may not be real."]}, "run_times": {"this_property": ["r²SCAN single point with band energies, 8 runs (18 atoms, 192 k-points, spin-polarised): from 64 s (bands at 38 k-points) to 2.3 min (bands at 216 k-points) on 16 vCPUs (AMD EPYC), summing to 15 min.", "BoltzTraP2, band interpolation and Boltzmann transport, 4 runs (18 atoms, 22 bands): from 4 s (38 irreducible k-points) to 9 s (591 irreducible k-points) on 4 vCPUs (AMD EPYC), summing to 23 s.", "Together these used 4.0 vCPU-hours."]}}